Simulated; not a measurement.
{"formula": "Ca2YAg3", "space_group": "Cmmm", "property": "plasma frequency and Fermi velocity", "method": {"name": "r²SCAN", "program": "The DFT code and BoltzTraP2 26.3.1", "known_error": "In our tests on 28 metals, its plasma frequencies missed the measured ones by 13% in the median and were mostly too high, most of all in the magnets Fe and FeSn, at 1.7 and 2.6 times the measured."}, "notes": ["BoltzTraP2 interpolated the bands from 1573 irreducible k-points. The sums over the Fermi surface are at 300 K, without spin–orbit coupling. The plasma frequency is Drude's, unscreened. All electrons are taken to have one mean free path λ, which isn't calculated. Correlations that make electrons heavier are left out."], "values": {"plasma_frequency_eV": 4.84, "rms_fermi_velocity_1e5_m_per_s": 5.84, "resistivity_times_mean_free_path_1e-16_ohm_m2": 13.4, "lowest_plasma_frequency_eV": 4.01, "highest_plasma_frequency_eV": 5.29, "resistivity_times_mean_free_path_along_best_axis_1e-16_ohm_m2": 11.1, "resistivity_times_mean_free_path_along_worst_axis_1e-16_ohm_m2": 18.9}, "structure": {"cell": {"a": 5.176, "b": 15.669, "c": 3.622}, "sites": [["Ca", "4i", 0, 0.3323, 0], ["Y", "2a", 0, 0, 0], ["Ag", "2c", 0.5, 0, 0.5], ["Ag", "4j", 0, 0.1581, 0.5]], "relaxed_in": "r²SCAN", "starting_structure": "a calculated one from the Alexandria database"}, "ground_state": {"method": "r²SCAN", "program": "dft", "energy_above_hull_meV_per_atom": 19, "magnetic_order": "none"}, "notes_on_the_results": {"notes": ["The plasma frequency is 5.29 eV along c, 5.12 along a and 4.01 along b, with a root mean square of 4.84. On their own k-mesh, these sums have 0.64 states per eV and atom at the Fermi level.", "The resistivity times λ is 11.1 × 10⁻¹⁶ Ω m² along c, 12.3 along a and 18.9 along b, with a harmonic mean of 13.4."]}, "run_times": {"this_property": ["r²SCAN single point with band energies (6 atoms, 320 k-points, bands at 100 k-points): 13 s on 4 vCPUs (Intel Xeon).", "r²SCAN single point with band energies, 6 runs (6 atoms, 320 k-points): from 10 s (bands at 602 k-points) to 19 s (bands at 238 k-points) on 16 vCPUs, summing to 78 s.", "BoltzTraP2, band interpolation and Boltzmann transport, 4 runs (6 atoms, 5 bands): from 7 s (100 irreducible k-points) to 16 s (1,573 irreducible k-points) on 4 vCPUs (Intel Xeon), summing to 40 s.", "Together these used 24 vCPU-minutes."]}}